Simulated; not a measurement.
{"formula": "La6SiAs2S3", "space_group": "C2/m", "property": "orbital make-up of the electronic states", "method": {"name": "r²SCAN+rVV10, with Löwdin's projections of the states", "program": "our DFT code", "known_error": "In our tests on 61 crystals, our DFT code and VASP agreed within 0.05 eV on a centre and 1 point on a share nine times in ten, but another choice of orbitals often changes a share by 10 to 60% of itself, and typically moves a centre by 0.1 eV, or by 0.3 for an early metal's d and 0.7 for a metal's p."}, "notes": ["Our DFT code projects the states on free atoms' orbitals, made orthogonal by Löwdin's method, and our own script averages over energy, so counts and shares are approximate.", "A shell's centre is the mean energy of the middle 80% of its filled states, over all its element's atoms, and its marks are the means around their 10% and 90% points. Its count includes its share of the bonds, so a formally empty shell has one too.", "Energies are from the Fermi level, and states are counted down to −12 eV, or −17 for La 5d, Si 3p, As 4s, As 4p and S 3p. A shell may have gaps between its marks, so its centre is a mean and needn't be a level. Weight in a distant band can pull a mark far out, and the centre too.", "Densities of states are of both spins, and are converged to about 5%, except beside narrow peaks and in dips. Those at the Fermi level are averaged over about 0.1 eV, so beside a steep edge they take in its tail.", "The rest of the states lies in shells that aren't named, such as most elements' outer s, or in no orbital, as between the atoms. Most metals' empty p shells aren't projected on, so their neighbours' counts and shares take in part of that weight.", "The d shell of La is wide enough to take in part of the neighbours' states, so its weight in the filled states and at the Fermi level can be too high.", "The f shell of La is empty in the free atom, so its count is mixed in from other states, and its weight in the filled states and at the Fermi level depends much on the projection."], "structure": {"cell": {"a": 18.586, "b": 4.284, "c": 8.525, "beta": 102.66}, "sites": [["La", "4i", 0.1654, 0, 0.0812], ["La", "4i", 0.1661, 0, 0.584], ["La", "4i", 0.4995, 0, 0.2479], ["Si", "2a", 0, 0, 0], ["As", "4i", 0.3324, 0, 0.6648], ["S", "2c", 0, 0, 0.5], ["S", "4i", 0.3325, 0, 0.1678]], "relaxed_in": "r²SCAN+rVV10", "starting_structure": "a calculated one from the Alexandria database"}, "values": {"filled_shells": {"La 5d": {"electrons_per_atom": 2.0, "centre_eV": null, "lower_mark_eV": null, "upper_mark_eV": -0.6}, "La 4f": {"electrons_per_atom": 0.2, "centre_eV": -2.21, "lower_mark_eV": -4.6, "upper_mark_eV": -0.3}, "Si 3p": {"electrons_per_atom": 3.0, "centre_eV": -1.23, "lower_mark_eV": -1.8, "upper_mark_eV": -0.8}, "As 4s": {"electrons_per_atom": 1.5, "centre_eV": -10.39, "lower_mark_eV": -10.5, "upper_mark_eV": -10.3}, "As 4p": {"electrons_per_atom": 3.7, "centre_eV": -2.42, "lower_mark_eV": -3.1, "upper_mark_eV": -2.0}, "S 3p": {"electrons_per_atom": 4.6, "centre_eV": -4.28, "lower_mark_eV": -4.7, "upper_mark_eV": -3.5}}, "states_at_the_fermi_level_per_eV_per_atom": 0.32, "mean_states_per_eV_per_atom_in_ranges_from_the_fermi_level": {"−1.5 to 0 eV": 0.43, "−0.3 to 0 eV": 0.28, "0 to 0.3 eV": 0.36, "0 to 1.5 eV": 0.64}, "shares_at_the_fermi_level_percent": {"La 5d": 73, "La 4f": 11, "Si 3p": 4, "As 4p": 4, "S 3p": 4, "the rest": 4}, "states_at_the_fermi_level_per_eV_per_atom_of_its_element": {"La 5d": 0.47, "La 4f": 0.073, "Si 3p": 0.16, "As 4s": 0.001, "As 4p": 0.071, "S 3p": 0.047}}, "ground_state": {"method": "r²SCAN+rVV10", "program": "our DFT code", "energy_above_hull_meV_per_atom": 16, "magnetic_order": "none"}, "notes_on_the_results": {"notes": ["Part of La 5d lies far down, among the s bands, which pull its lower mark down to −8.3 eV, and can pull its centre too, which comes out at −2.88 eV, so neither is given as a value.", "Within 1.5 eV of the Fermi level the density of states, per eV and atom and averaged over about 0.1 eV, is highest (1.16) at the upper end of that range. Within 1.5 eV of the Fermi level it is lowest (0.13) at −0.65 eV."]}, "run_times": {"this_property": ["Our DFT code, r²SCAN+rVV10 single point with density of states (12 atoms, 405 k-points, 2,048-point k-mesh for the density of states): 1.8 min on 16 vCPUs (AMD EPYC)."]}}